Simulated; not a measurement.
{"molecule": "MoF(NH2)", "what": "How amidofluoromolybdenum ionises, takes up an electron and breaks into ions, in the gas", "formula": "H2FMoN", "ligands": {"NH2": "amido"}, "about": "Each species is calculated as one molecule in vacuum, in its lowest form found. Molecules are chosen to fill series, and some have never been made.", "series": ["The ions of MF(NH2), in the gas", "The ions of Mo(NH2)X, in the gas", "The ions of MoFX, in the gas", "The ions of MoFₙ(NH2), in the gas", "The ions of MoF₂₋ₙ(NH2)ₙ, in the gas", "Ions by the loss of F from MF(NH2), in the gas", "Ions by the loss of X from Mo(NH2)X, in the gas", "Ions by the loss of F from MoFX, in the gas", "Ions by the loss of F from MoFₙ(NH2), in the gas", "Ions by the loss of NH2 from MF(NH2), in the gas", "Ions by the loss of NH2 from Mo(NH2)X, in the gas", "Ions by the loss of X from MoFX, in the gas", "Ions by the loss of NH2 from MoFₙ(NH2), in the gas"], "method": {"program": "PySCF 2.15.1, with density fitting. Our own code converges most of its orbitals, by direct minimisation, moves the atoms, and does some of its sums in a faster order.", "structures": "Relaxed in ωB97X-D3(BJ) and def2-TZVP (def2-SVP on C and H past 12 atoms), with core potentials beyond Kr, and with diffuse s and p functions for an anion. Differences of its forces gave the harmonic vibrations. Hirshfeld's charges and spins rest on spherical, spin-restricted Hartree–Fock atoms in their ground configurations, with fractional fillings.", "search": "A neutral's shapes, conformers and spins were searched with the learned potential OrbMol-v2, and then with DFT. Each ion was relaxed in its likely spins, first in def2-SVP, from the neutral's structure, from forms that the potential proposed and, with up to 8 atoms, from stretched and bent ones. It's the lowest form that any start reached, even if its bonds changed. Other isomers weren't searched for, and may lie lower.", "energies": "Differences of single points on those structures, with all electrons and scalar relativity (X2C), in x2c-TZVPPall with diffuse s, p and d functions (on H, x2c-TZVPall with a diffuse s). Each electronic state is the lowest found in ωB97X-D3(BJ), and the other methods start from it. Open shells are unrestricted, and so is a singlet where that was found to lower it. The main method is ωB97M-V, whose VV10 term is added after convergence, and B2GP-PLYP is a double hybrid. Each species has the spin that is lowest in ωB97M-V, unless all three other functionals put another lower. PBE0, and r²SCAN more so, tend to spread a hole or an extra electron too widely, which makes such ions too stable. An anion counts only if it holds its electron, in ωB97M-V and at its own structure, since the energy of one that doesn't depends on the basis.", "CCSD(T)": "On BHandHLYP's determinant of the same state, in x2c-QZVPPall with diffuse s to f functions (on H, x2c-TZVPPall with diffuse s and p). The empty orbitals are cut to the natural ones with fillings over about 10⁻⁴, and MP2 adds the rest. The valence is correlated, with the outer core of groups 1 to 12 and the filled d shell of groups 13 and 14. It isn't extrapolated to a complete basis.", "shared_terms": "Every method's value includes the same spin–orbit shift, from two-component X2C with Boettger's screening, in a split-valence basis, with 30% exact and 70% non-collinear Slater exchange, whose spin part is scaled where a transition metal's spin would otherwise change. In tests that scaling itself lowered a state by up to 0.14 eV (2% of an ionisation energy), and which states had it isn't recorded. The shift can also miss much of a degenerate level's lowering, which matters most in small radicals of heavy metals. Adiabatic values and thresholds are for 0 K, with the same unscaled zero-point energies. Vertical ones have none. An affinity is positive where the anion lies below the neutral.", "neutrals_whose_search_was_refined_in_PBE0-D3(BJ)_in_dft": ["MoF", "NH2"]}, "checks_against_measurements": ["On 24 measured vertical ionisation energies of transition metals' compounds (d⁰ and d¹⁰ halides and oxides, metallocenes and two carbonyls), ωB97M-V is off by a mean of 0.22 eV (2.3%), which passes the limit of 5% that was set beforehand, as do its trends. It had no case like this one, so this counts as unchecked.", "On 23 measured adiabatic ionisation energies of transition metals' compounds (small oxides, carbonyls, Cp compounds and three monofluorides), ωB97M-V is off by a mean of 0.22 eV (2.9%), which passes the limit of 5% that was set beforehand, as do its trends. It had no case like this one, so this counts as unchecked.", "On 36 measured adiabatic electron affinities of transition metals' compounds (mostly oxides and carbonyls, with only two halides), ωB97M-V is off by a mean of 0.20 eV (9.8%), which passes the limit of 12% that was set beforehand, as do its trends. It had no case like this one, so this counts as unchecked.", "On 14 measured vertical detachment energies (two thirds of them of metal halides' closed-shell anions), ωB97M-V is off by a mean of 0.13 eV (2.7%), but that is too few to judge. It gave no value for 1 more. Its mean signed error is -2.0%, and its largest is 0.22 eV. Its differences between related molecules are 17% off, and 5 of the 5 that are clearly not zero have the right sign. The other methods' mean errors are PBE0-D3(BJ) 11.1% on 14, r²SCAN-D4 15.0% on 14, B2GP-PLYP-D3(BJ) 5.4% on 14, CCSD(T) 1.2% on 14.", "On 16 measured thresholds of dissociative ionisation (of halomethanes, three hydrides and three carbonyls), ωB97M-V is off by a mean of 0.25 eV (2.1%), which passes the limit of 3% that was set beforehand, as do its trends. It had no case like this one, so this counts as unchecked.", "Vertical affinities and the other thresholds have no check of their own."], "check_of_the_search": "120 of these molecules, of up to 25 atoms, were drawn at random and calculated again from other starts, with twice the search. Of 63 main-group ones, 59 kept their ionisation energies and adiabatic affinity within 0.05 eV (about 0.5% of an ionisation energy), and in 1 a value changed by over 0.2 eV or only one search found the ion. Of 57 with a transition metal, 54 kept their ionisation energies and adiabatic affinity within 0.05 eV (about 0.5% of an ionisation energy), and in none a value changed by over 0.2 eV or only one search found the ion.", "check_in_a_second_code": "Psi4 1.11 repeated ωB97M-V's single points for 56 small molecules drawn at random, from its own first guess and with no search for the electronic state. Of 99 adiabatic ionisation energies and affinities, 88 agree within 0.02 eV (about 0.2% of an ionisation energy, or 1% of an affinity), and 9 differ by over 0.1 eV. In 8 of those Psi4's total energies are the higher, as they would be if it stopped in a higher state. The median difference is 0.3 meV. ", "doubts": ["Some of these results are doubtful; see the notes after them."], "ionisation": {"vertical_ionisation_energy": {"eV": {"ωB97M-V": 7.96, "PBE0-D3(BJ)": 8.07, "r²SCAN-D4": 8.15, "B2GP-PLYP-D3(BJ)": 8.04, "CCSD(T)": 8.11}, "agreement": "They agree on its sign, and span 0.19 eV (2% of ωB97M-V's).", "of_which_eV": {"spin–orbit": -0.01}}, "adiabatic_ionisation_energy": {"eV": {"ωB97M-V": 7.69, "PBE0-D3(BJ)": 7.71, "r²SCAN-D4": 7.63, "B2GP-PLYP-D3(BJ)": 7.7, "CCSD(T)": 7.75}, "agreement": "They agree on its sign, and span 0.12 eV (2% of ωB97M-V's).", "of_which_eV": {"zero-point": 0.01, "spin–orbit": 0.0}}, "the_ion's_relaxation_from_the_neutral's_structure_in_ωB97M-V_eV": -0.28, "the_orbital_that_is_emptied_in_ωB97M-V": {"percent_on": {"Mo 5s": 45, "Mo 4d": 40, "N 2p": 6, "beyond the free atoms' filled and partly filled shells": 6}, "rms_radius_Å": 1.6, "without_that_electron_it_is_a": "quartet"}}, "attachment": {"vertical_electron_affinity": {"eV": {"ωB97M-V": 0.72, "PBE0-D3(BJ)": 0.49, "r²SCAN-D4": 0.43, "B2GP-PLYP-D3(BJ)": 0.59, "CCSD(T)": 0.72}, "agreement": "They agree on its sign, and span 0.29 eV (40% of ωB97M-V's).", "of_which_eV": {"spin–orbit": 0.0}}, "adiabatic_electron_affinity": {"eV": {"ωB97M-V": 0.83, "PBE0-D3(BJ)": 0.54, "r²SCAN-D4": 0.46, "B2GP-PLYP-D3(BJ)": 0.71, "CCSD(T)": 0.83}, "agreement": "They agree on its sign, and span 0.37 eV (45% of ωB97M-V's).", "of_which_eV": {"zero-point": 0.03, "spin–orbit": 0.0}}, "anion's_vertical_detachment_energy": {"eV": {"ωB97M-V": 0.87, "PBE0-D3(BJ)": 0.58, "r²SCAN-D4": 0.5, "B2GP-PLYP-D3(BJ)": 0.73, "CCSD(T)": 0.84}, "agreement": "They agree on its sign, and span 0.37 eV (43% of ωB97M-V's).", "of_which_eV": {"spin–orbit": 0.0}}, "the_ion's_relaxation_from_the_neutral's_structure_in_ωB97M-V_eV": -0.07, "the_extra_electron's_orbital_in_the_relaxed_anion_in_ωB97M-V": {"percent_on": {"Mo 5s": 70, "Mo 4d": 26}, "rms_radius_Å": 2.4, "without_that_electron_it_is_a": "quintet"}}, "breaking": {"a_threshold_is": "The least energy that an electron has to bring, for two parts at rest in their lowest forms. An ion can appear later than that, since no barrier or rate of breaking is calculated, and attachment happens only at the molecule's resonances, which aren't calculated either. A negative threshold means that the step gives out energy. To break a bond into neutrals or an ion pair, an electron usually has to excite the molecule first, which can take several eV more than the energy given. Only the breaks that are listed were calculated, and another, such as one within a ligand or the loss of H2 or HX, may need less.", "breaks": [{"parts": [{"species": "Mo(NH2)", "name": "amidomolybdenum", "spins": {"Mo(NH2)": "sextet", "Mo(NH2)⁺": "quintet", "Mo(NH2)⁻": "quintet"}, "in_ωB97M-V_eV": {"adiabatic ionisation energy": 6.75, "adiabatic electron affinity": 0.61}}, {"species": "F", "name": "fluorine atom", "spins": {"F": "doublet", "F⁺": "triplet", "F⁻": "singlet"}, "in_ωB97M-V_eV": {"adiabatic ionisation energy": 17.43, "adiabatic electron affinity": 3.34}}], "thresholds": [{"bond dissociation energy at 0 K": "MoF(NH2) → Mo(NH2) + F", "eV": {"ωB97M-V": 5.58, "PBE0-D3(BJ)": 5.46, "r²SCAN-D4": 5.6, "B2GP-PLYP-D3(BJ)": 5.62, "CCSD(T)": 5.63}, "agreement": "They agree on its sign, and span 0.17 eV (3% of ωB97M-V's).", "of_which_eV": {"zero-point": -0.11, "spin–orbit": 0.0}}, {"dissociative ionisation": "e⁻ + MoF(NH2) → Mo(NH2)⁺ + F + 2 e⁻", "eV": {"ωB97M-V": 12.33, "PBE0-D3(BJ)": 12.23, "r²SCAN-D4": 12.38, "B2GP-PLYP-D3(BJ)": 12.34, "CCSD(T)": 12.34}, "agreement": "They agree on its sign, and span 0.15 eV (1% of ωB97M-V's).", "of_which_eV": {"zero-point": -0.06, "spin–orbit": 0.0}, "dissociation_energy_of_MoF(NH2)⁺_into_these_in_ωB97M-V_eV": 4.64}, {"dissociative ionisation": "e⁻ + MoF(NH2) → Mo(NH2) + F⁺ + 2 e⁻", "eV": {"ωB97M-V": 23.01, "PBE0-D3(BJ)": 22.89, "r²SCAN-D4": 23.12, "B2GP-PLYP-D3(BJ)": 22.99, "CCSD(T)": 22.95}, "agreement": "They agree on its sign, and span 0.23 eV (1% of ωB97M-V's).", "of_which_eV": {"zero-point": -0.11, "spin–orbit": 0.0}, "dissociation_energy_of_MoF(NH2)⁺_into_these_in_ωB97M-V_eV": 15.32}, {"dissociative attachment": "e⁻ + MoF(NH2) → Mo(NH2)⁻ + F", "eV": {"ωB97M-V": 4.97, "PBE0-D3(BJ)": 5.06, "r²SCAN-D4": 5.2, "B2GP-PLYP-D3(BJ)": 5.1, "CCSD(T)": 4.94}, "agreement": "They agree on its sign, and span 0.26 eV (5% of ωB97M-V's).", "of_which_eV": {"zero-point": -0.1, "spin–orbit": 0.0}, "dissociation_energy_of_MoF(NH2)⁻_into_these_in_ωB97M-V_eV": 5.8}, {"dissociative attachment": "e⁻ + MoF(NH2) → Mo(NH2) + F⁻", "eV": {"ωB97M-V": 2.25, "PBE0-D3(BJ)": 2.24, "r²SCAN-D4": 2.31, "B2GP-PLYP-D3(BJ)": 2.26, "CCSD(T)": 2.28}, "agreement": "They agree on its sign, and span 0.07 eV (3% of ωB97M-V's).", "of_which_eV": {"zero-point": -0.11, "spin–orbit": 0.0}, "dissociation_energy_of_MoF(NH2)⁻_into_these_in_ωB97M-V_eV": 3.07}, {"ion pair": "e⁻ + MoF(NH2) → Mo(NH2)⁺ + F⁻ + e⁻", "eV": {"ωB97M-V": 9.0, "PBE0-D3(BJ)": 9.01, "r²SCAN-D4": 9.09, "B2GP-PLYP-D3(BJ)": 8.99, "CCSD(T)": 9.0}, "agreement": "They agree on its sign, and span 0.10 eV (1% of ωB97M-V's).", "of_which_eV": {"zero-point": -0.06, "spin–orbit": 0.0}}]}, {"parts": [{"species": "MoF", "name": "molybdenum monofluoride", "spins": {"MoF": "sextet", "MoF⁺": "quintet", "MoF⁻": "quintet"}, "in_ωB97M-V_eV": {"adiabatic ionisation energy": 7.86, "adiabatic electron affinity": 0.88}}, {"species": "NH2", "name": "amino radical", "spins": {"NH2": "doublet", "NH2⁺": "triplet", "NH2⁻": "singlet"}, "in_ωB97M-V_eV": {"adiabatic ionisation energy": 11.11, "adiabatic electron affinity": 0.67}}], "thresholds": [{"bond dissociation energy at 0 K": "MoF(NH2) → MoF + NH2", "eV": {"ωB97M-V": 3.48, "PBE0-D3(BJ)": 3.43, "r²SCAN-D4": 3.37, "B2GP-PLYP-D3(BJ)": 3.55, "CCSD(T)": 3.56}, "agreement": "They agree on its sign, and span 0.19 eV (5% of ωB97M-V's).", "of_which_eV": {"zero-point": -0.17, "spin–orbit": 0.0}}, {"dissociative ionisation": "e⁻ + MoF(NH2) → MoF⁺ + NH2 + 2 e⁻", "eV": {"ωB97M-V": 11.34, "PBE0-D3(BJ)": 11.48, "r²SCAN-D4": 11.63, "B2GP-PLYP-D3(BJ)": 11.45, "CCSD(T)": 11.57}, "agreement": "They agree on its sign, and span 0.29 eV (3% of ωB97M-V's).", "of_which_eV": {"zero-point": -0.16, "spin–orbit": -0.01}, "dissociation_energy_of_MoF(NH2)⁺_into_these_in_ωB97M-V_eV": 3.65}, {"dissociative ionisation": "e⁻ + MoF(NH2) → MoF + NH2⁺ + 2 e⁻", "eV": {"ωB97M-V": 14.59, "PBE0-D3(BJ)": 14.52, "r²SCAN-D4": 14.45, "B2GP-PLYP-D3(BJ)": 14.63, "CCSD(T)": 14.68}, "agreement": "They agree on its sign, and span 0.23 eV (2% of ωB97M-V's).", "of_which_eV": {"zero-point": -0.23, "spin–orbit": 0.0}, "dissociation_energy_of_MoF(NH2)⁺_into_these_in_ωB97M-V_eV": 6.89}, {"dissociative attachment": "e⁻ + MoF(NH2) → MoF⁻ + NH2", "eV": {"ωB97M-V": 2.6, "PBE0-D3(BJ)": 2.78, "r²SCAN-D4": 2.76, "B2GP-PLYP-D3(BJ)": 2.76, "CCSD(T)": 2.62}, "agreement": "They agree on its sign, and span 0.18 eV (7% of ωB97M-V's).", "of_which_eV": {"zero-point": -0.17, "spin–orbit": 0.0}, "dissociation_energy_of_MoF(NH2)⁻_into_these_in_ωB97M-V_eV": 3.43}, {"dissociative attachment": "e⁻ + MoF(NH2) → MoF + NH2⁻", "eV": {"ωB97M-V": 2.81, "PBE0-D3(BJ)": 2.89, "r²SCAN-D4": 2.84, "B2GP-PLYP-D3(BJ)": 2.91, "CCSD(T)": 2.83}, "agreement": "They agree on its sign, and span 0.10 eV (4% of ωB97M-V's).", "of_which_eV": {"zero-point": -0.18, "spin–orbit": 0.0}, "dissociation_energy_of_MoF(NH2)⁻_into_these_in_ωB97M-V_eV": 3.63}, {"ion pair": "e⁻ + MoF(NH2) → MoF⁺ + NH2⁻ + e⁻", "eV": {"ωB97M-V": 10.67, "PBE0-D3(BJ)": 10.94, "r²SCAN-D4": 11.1, "B2GP-PLYP-D3(BJ)": 10.81, "CCSD(T)": 10.85}, "agreement": "They agree on its sign, and span 0.43 eV (4% of ωB97M-V's).", "of_which_eV": {"zero-point": -0.17, "spin–orbit": -0.01}}]}], "notes": ["In ωB97M-V the lowest dissociative ionisation here is e⁻ + MoF(NH2) → MoF⁺ + NH2 + 2 e⁻, at 11.34 eV. It's the lowest in the other methods too.", "In ωB97M-V the lowest dissociative attachment here is e⁻ + MoF(NH2) → Mo(NH2) + F⁻, at 2.25 eV. It's the lowest in the other methods too."]}, "structures": [{"species": "MoF(NH2)", "spin": "quintet", "⟨S²⟩_in_ωB97M-V": 6.02, "spins_relaxed": ["singlet", "triplet", "quintet"], "starts_relaxed": {"by the learned potential": 58, "by DFT": 15}, "in_ωB97X-D3(BJ)": {"parts": [{"part": "Mo", "count": 1, "Hirshfeld_charge_e": 0.51, "Hirshfeld_spin": 3.82}, {"part": "F", "count": 1, "distances_Å": {"Mo–F": 1.907}, "Hirshfeld_charge_e": -0.34, "Hirshfeld_spin": 0.1}, {"part": "NH2", "count": 1, "distances_Å": {"Mo–N": 1.941}, "Hirshfeld_charge_e": -0.17, "Hirshfeld_spin": 0.09}], "angles_degrees": {"F–Mo–N": [140]}, "zero_point_energy_eV": 0.726, "harmonic_wavenumbers_cm⁻¹": "123 349 601 606 618 682 1575 3541 3623", "atoms_Å": "Mo 0.000 0.000 0.000; F -0.290 -1.525 -1.107; N 0.380 0.446 1.851; H 1.297 0.383 2.274; H -0.317 0.466 2.586"}}, {"species": "MoF(NH2)⁺", "spin": "quartet", "⟨S²⟩_in_ωB97M-V": 3.79, "spins_relaxed": ["doublet", "quartet", "sextet"], "electronic_energies_of_other_low_spins_over_this_one_eV": {"doublet": {"ωB97M-V": 0.52, "PBE0-D3(BJ)": 0.63, "r²SCAN-D4": 0.61, "B2GP-PLYP-D3(BJ)": 0.56, "note": "This is a mixture of spins (⟨S²⟩ is 1.52 in ωB97M-V), so the pure doublet's gap may differ much."}}, "starts_relaxed": {"by the learned potential": 44, "by DFT": 13}, "in_ωB97X-D3(BJ)": {"parts": [{"part": "Mo", "count": 1, "Hirshfeld_charge_e": 1.04, "Hirshfeld_spin": 2.93}, {"part": "F", "count": 1, "distances_Å": {"Mo–F": 1.811}, "Hirshfeld_charge_e": -0.18, "Hirshfeld_spin": 0.1}, {"part": "NH2", "count": 1, "distances_Å": {"Mo–N": 1.851}, "Hirshfeld_charge_e": 0.14, "Hirshfeld_spin": -0.02}], "angles_degrees": {"F–Mo–N": [125]}, "zero_point_energy_eV": 0.737, "harmonic_wavenumbers_cm⁻¹": "162 280 614 729 733 794 1559 3450 3565", "atoms_Å": "Mo 0.000 0.000 0.000; F -1.001 -1.087 -1.048; N 0.107 -0.111 1.845; H 0.683 0.557 2.366; H -0.342 -0.765 2.482"}}, {"species": "MoF(NH2)⁻", "spin": "quartet", "⟨S²⟩_in_ωB97M-V": 3.82, "spins_relaxed": ["doublet", "quartet", "sextet"], "electronic_energies_of_other_low_spins_over_this_one_eV": {"sextet": {"ωB97M-V": 0.29, "PBE0-D3(BJ)": -0.04, "r²SCAN-D4": -0.07, "B2GP-PLYP-D3(BJ)": 0.14}}, "starts_relaxed": {"by the learned potential": 60, "by DFT": 18}, "in_ωB97X-D3(BJ)": {"parts": [{"part": "Mo", "count": 1, "Hirshfeld_charge_e": -0.24, "Hirshfeld_spin": 2.9}, {"part": "F", "count": 1, "distances_Å": {"Mo–F": 1.961}, "Hirshfeld_charge_e": -0.42, "Hirshfeld_spin": 0.06}, {"part": "NH2", "count": 1, "distances_Å": {"Mo–N": 1.977}, "Hirshfeld_charge_e": -0.34, "Hirshfeld_spin": 0.04}], "angles_degrees": {"F–Mo–N": [158]}, "zero_point_energy_eV": 0.694, "harmonic_wavenumbers_cm⁻¹": "71 273 490 524 534 614 1545 3534 3612", "atoms_Å": "Mo 0.000 0.000 0.000; F -0.330 -1.337 -1.396; N 0.389 0.698 1.808; H 1.314 0.775 2.213; H -0.300 0.827 2.538"}}], "notes_on_the_results": {"doubts": ["The methods disagree on the spin of MoF(NH2)⁻: the sextet is lower in PBE0-D3(BJ) and r²SCAN-D4, by up to 0.07 eV. The relaxed MoF(NH2)⁻ is taken as the quartet in every method.", "In the reference determinant of B2GP-PLYP-D3(BJ), MoF(NH2)⁻ is a mixture of spins (⟨S²⟩ is 4.06, against 3.75 for a pure quartet), which makes B2GP-PLYP-D3(BJ) less sure.", "Mo(NH2) keeps 1 imaginary mode, of up to 197i cm⁻¹, which pushing the atoms that way didn't remove.", "The methods disagree on the spin of MoF⁻: the septet is lower in r²SCAN-D4, by up to 0.07 eV. The relaxed MoF⁻ is taken as the quintet in every method.", "In the reference determinant of B2GP-PLYP-D3(BJ), MoF(NH2)⁻ at the neutral's structure is a mixture of spins (⟨S²⟩ is 4.13, against 3.75 for a pure quartet), which makes B2GP-PLYP-D3(BJ) less sure."]}, "run_times": ["search over shapes, conformers and spins, with the learned potential OrbMol-v2, 2 runs (4 to 5 atoms): 16 to 24 s each on 4 vCPUs (AMD EPYC).", "ωB97X-D3(BJ) relaxations of a neutral species, with its vibrations, and its single points in four functionals and with spin–orbit coupling, and its ions at that structure, its Hartree–Fock orbitals and its dipole in small fields, in PySCF, 5 runs (1 to 5 atoms): 14 to 568 s each on 4 vCPUs (AMD EPYC, Intel Xeon).", "CCSD(T) in a quadruple-zeta basis, in PySCF, 12 runs (2 to 5 atoms): 30 to 576 s each on 8 vCPUs (AMD EPYC, Intel Xeon).", "search over the ions' shapes, conformers and spins, with the learned potential OrbMol-v2, 3 runs (3 to 5 atoms): 15 to 38 s each on 4 vCPUs (AMD EPYC, Intel Xeon).", "ωB97X-D3(BJ) relaxations of a cation, with its vibrations, and its single points in four functionals and with spin–orbit coupling, in PySCF, 5 runs (1 to 5 atoms): 10 to 516 s each on 4 vCPUs (AMD EPYC).", "ωB97X-D3(BJ) relaxations of an anion, with its vibrations, and its single points in four functionals and with spin–orbit coupling, in PySCF, 5 runs (1 to 5 atoms): 13 to 501 s each on 4 vCPUs (AMD EPYC, Intel Xeon).", "CCSD(T) in a quadruple-zeta basis, in PySCF, 6 runs (1 to 3 atoms): 7 to 10 s each on 4 vCPUs (AMD EPYC)."]}